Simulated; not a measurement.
{"formula": "Zn5TeSe4", "space_group": "I-4m2", "property": "pair of antisites", "of": {"defect": "Te and Zn on each other's sites", "charge": 0}, "method": {"name": "r²SCAN supercell, relaxed in a fixed cell", "program": "dft", "known_error": "It wasn't checked against measurement; in our tests larger cells changed it by up to 0.52 eV, and may change it by more where the two atoms aren't neighbours or leave their sites."}, "notes": ["Two nearby atoms of unlike elements, from among Te and Zn, were exchanged in a supercell of 90 atoms that repeats every 12.2 Å, and all atoms were relaxed in the fixed cell.", "Only the neutral defect was calculated, though in a crystal with a gap a charged one may cost less.", "An element's sites are numbered in the order in which the structure lists them.", "The values leave out spin–orbit coupling.", "The remaining notes are on the crystal's structure and ground state.", "The gap in r²SCAN is typically 20 to 30% too narrow, by our tests.", "With spin–orbit coupling a gap in r²SCAN is usually too narrow, so it needn't be nearer the real one than the gap without."], "structure": {"cell": {"a": 4.078, "c": 28.681}, "sites": [["Zn", "2a", 0, 0, 0], ["Zn", "4e", 0, 0, 0.1937], ["Zn", "4e", 0, 0, 0.4033], ["Te", "2c", 0, 0.5, 0.25], ["Se", "4f", 0, 0.5, 0.0483], ["Se", "4f", 0, 0.5, 0.6451]], "relaxed_in": "r²SCAN", "starting_structure": "a calculated one from the Materials Project"}, "values": {"energy_to_exchange_two_nearby_atoms_eV": 5.31}, "ground_state": {"method": "r²SCAN", "program": "dft", "energy_above_hull_meV_per_atom": 15, "magnetic_order": "none"}, "notes_on_the_results": {"notes": ["The cheapest pair is Te–Zn2 (2.60 Å), whose exchange takes 5.31 eV.", "The mean distance to the atoms that were nearest to each site goes from 2.60 to 2.53 Å with Zn on Te's site (3 Zn and 1 Te, which end at 2.31 to 2.71 Å) and from 2.54 to 2.78 Å with Te on Zn2's site (1 Zn, 1 Te and 2 Se, which end at 2.71 to 2.87 Å). The only distance that shortens by 0.4 Å or more, to under 3.6 Å, is Zn–Zn, from 4.08 to 2.72 Å. In all, 2 Zn move by 0.7 Å.", "The crystal's gap in r²SCAN is 1.58 eV, and the swap leaves 2.0 electrons in it, about 0.7 eV above the valence band.", "A learned potential (PET-OMat) gave DFT its first guess, and found no other low minimum by pushing the atoms around this pair, leaving aside any in which it goes back. Further pairs were relaxed only with that potential, which puts Te–Zn3 (4.85 Å) and Te–Zn1 (7.45 Å) higher, though it can misrank them."]}, "run_times": {"this_property": ["The learned potential PET-OMat, relaxations of a supercell with an antisite pair (90 atoms, 3 defect positions): 99 s on 16 vCPUs (AMD EPYC).", "r²SCAN relaxation in a fixed cell, 2 runs (90 atoms, 9 k-points): 91 s (5 steps) and 1.9 min (7 steps) on 16 vCPUs (AMD EPYC).", "r²SCAN single point, 3 runs (90 atoms, 9 k-points): from 58 s to 1.9 min (spin-polarised) on 16 vCPUs (AMD EPYC), summing to 4.9 min.", "r²SCAN single point (10 atoms, 81 k-points): 11 s on 4 vCPUs (Intel Xeon 6975P-C).", "Together these used 2.6 vCPU-hours.", "Its runs, timed or not, include those on the perfect crystal."]}}